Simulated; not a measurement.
{"formula": "Sr2YTaO6", "space_group": "P2_1/c", "property": "point defect", "of": {"defect": "F on O's site", "site": ["O", "4e", 0.1848, 0.0237, 0.2655]}, "method": {"name": "HSE06 supercell at one k-point, with the atoms held where r²SCAN left them after a search in PBEsol, and corrected for its size", "program": "VASP 6.6.1, with our DFT code for the band gap and the permittivities, and pydefect 0.10.1 for the correction", "known_error": "Twenty donors' levels were 0.13 eV from measured ones on average, but the eight deeper than 0.1 eV were 0.3 off and the worst 1.2."}, "notes": ["Charges from +1 to −1 were calculated, in a supercell of 80 atoms whose images lie 11.6 Å apart. There, at one mean-value k-point, away from Γ, VASP relaxed twelve defect structures with PBEsol, and then, with r²SCAN, the best at each charge that the defect held. A relaxation stops, often at its first step in the second functional, once it is predicted to gain under 4 meV more in the first or 8 meV in the second, and that gain is counted. One that runs out of steps may have up to 50 meV left. The size correction (after Kumagai and Oba) uses a static permittivity of 24 to 29 by axis. Of three sites it is on the one that is lowest at a charge of +1, by 0.02 and 0.07 eV in PBEsol. Its other charges were started only there, and on another site its levels may differ.", "Only the nearest neighbours are listed, so longer bonds may be left out.", "In such a compound of Ta, HSE06's gap may be too wide as well as too narrow, and the levels' depths err with it.", "The remaining notes are on the crystal's structure and ground state.", "In a wide-gap oxide of Ti, V, Nb, Ta, Mo or W, the gap in r²SCAN is typically 0 to 15% below the measured edge of absorption, by our tests."], "caution": "Some of these results are doubtful; see the notes after them.", "structure": {"cell": {"a": 5.808, "b": 5.883, "c": 10.069, "beta": 125.03}, "sites": [["Sr", "4e", 0.258, 0.0362, 0.7497], ["Y", "2a", 0, 0, 0], ["Ta", "2d", 0.5, 0, 0.5], ["O", "4e", 0.1848, 0.0237, 0.2655], ["O", "4e", 0.2678, 0.6973, 0.041], ["O", "4e", 0.3502, 0.226, 0.0447]], "relaxed_in": "r²SCAN", "starting_structure": "a measured one from the Crystallography Open Database"}, "values": {"host_band_gap_eV": 5.47, "stable_charges": [1, 0], "further_charges_may_be_stable": true, "transition_levels": [{"charges": "+1/0", "above_valence_band_eV": null, "below_conduction_band_eV": null}]}, "ground_state": {"method": "r²SCAN", "program": "our DFT code", "energy_above_hull_meV_per_atom": 0, "magnetic_order": "none"}, "notes_on_the_results": {"notes": ["VASP then ran HSE06 on two of the defect's structures and on the perfect cell, with the atoms held. Those are the states that were stable in r²SCAN or might become so, and the hybrid hasn't tested any other charge. The valence-band top is the perfect cell's highest level, moved by r²SCAN's step from its k-point to the true top, and the gap of 5.5 eV is HSE06's by our DFT code. These values leave out spin–orbit coupling, which narrows the ground state's gap by 0.05 eV.", "As the Fermi level rises through the gap, the defect's charge goes from +1 to 0. (+1/0) isn't settled: at a charge of 0, the study in r²SCAN, with self-interaction taken out, traps its electron, and the hybrid binds it less than that study does, and by under 0.6 eV if at all, on a structure from that study. It isn't known whether the defect can turn negative.", "Counting from the valence-band top, the study from r²SCAN's energies, in the same gap, has (+1/0) at 4.92 eV. That study's energy at a charge of 0 isn't plain r²SCAN's, whose self-interaction tends to spread a carrier. The trapped electron's energy is taken from its orbital, as calculated in the same structure without that carrier.", "At a charge of +1, it has 1 Ta at 2.26 Å, 1 Y at 2.30 Å and 2 Sr at 2.51 to 2.69 Å, where O had 1 Ta at 2.00 Å, 1 Y at 2.24 Å and 2 Sr at 2.51 to 2.64 Å.", "With self-interaction taken out, the study in r²SCAN traps an electron 0.55 eV from the conduction-band bottom, at a charge of 0. Methods can differ by half an eV or more on such a carrier, even on one structure.", "At a charge of −1 the extra electrons spread widely from each of the search's usual starting structures that settled in PBEsol, whose conduction band lies too low. So four distorted starting structures were relaxed again at a k-point where that band lies 0.19 eV higher. None gave a settled structure with those electrons localised in the gap. A DX centre isn't ruled out.", "These further numbers aren't settled. A state at a charge of 0 isn't counted, since a carrier is bound less than in r²SCAN with its self-interaction taken out. If it is counted, then by HSE06's own states, at +1 and 0, (+1/0) lies 0.09 eV below the conduction-band bottom.", "No starting structure put a second electron into the first one's distortion, so a state with two may lie lower than any here, which would deepen its level or add one."]}, "run_times": {"this_property": ["Our DFT code, r²SCAN single point (20 atoms, 36 k-points): 21 s on 4 vCPUs (Intel Xeon).", "Our DFT code, HSE06 single point with band energies (20 atoms, 24 k-points, bands at 4 k-points): 85 s on 16 vCPUs (AMD EPYC).", "Our DFT code, r²SCAN single point with band energies (20 atoms, 64 k-points, bands at 4 k-points): 37 s on 4 vCPUs (Intel Xeon).", "Our DFT code, r²SCAN DFPT Γ-point phonons, permittivity and Born charges with their ground state (20 atoms, 36 k-points, further k-points of its own for the field's response): 33 s on 16 vCPUs (AMD EPYC).", "pydefect, finite-size charge corrections, 18 runs: 2 to 3 s each on 4 vCPUs (AMD EPYC), summing to 41 s.", "Its runs, timed or not, include those on the perfect crystal, and the semilocal search for the defect's structures."]}}